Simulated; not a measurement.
{"formula": "C4H6ClCuN10", "space_group": "P2/c", "property": "band gap", "method": {"name": "HSE06, without phonons or spin–orbit coupling, but for the values that name the coupling", "program": "dft", "known_error": "In our tests on 80 compounds of Cu or Ag, HSE06 missed the measured gap by 0.35 eV on average, and was usually too narrow."}, "notes": ["Coordinates of k are in the reciprocal axes of the conventional cell."], "values": {"band_gap_eV": 1.4, "gap_type": "direct", "valence_top_at": "zone-boundary point k = (0.5, 0, 0)", "conduction_bottom_at": "zone-boundary point k = (0.5, 0, 0)", "least_direct_gap_eV": 1.4, "band_gap_with_spin_orbit_eV": 1.4}, "structure": {"cell": {"a": 8.542, "b": 6.125, "c": 9.855, "beta": 107.14}, "sites": [["Cu", "2e", 0, 0.2097, 0.25], ["C", "4g", 0.1748, 0.0786, 0.9652], ["C", "4g", 0.3228, 0.4006, 0.0996], ["N", "4g", 0.0538, 0.0735, 0.0281], ["N", "4g", 0.189, 0.0409, 0.3561], ["N", "4g", 0.2987, 0.2221, 0.9991], ["N", "4g", 0.3225, 0.0341, 0.825], ["N", "4g", 0.3883, 0.1927, 0.9106], ["H", "4g", 0.2132, 0.4974, 0.5712], ["H", "4g", 0.3411, 0.3338, 0.2055], ["H", "4g", 0.4288, 0.494, 0.094], ["Cl", "2e", 0, 0.5667, 0.25]], "relaxed_in": "r²SCAN+rVV10", "starting_structure": "a measured one from the Crystallography Open Database"}, "ground_state": {"method": "r²SCAN+rVV10", "program": "dft", "energy_above_hull_meV_per_atom": 385, "band_gap_eV": 0.45, "magnetic_order": "none"}, "notes_on_the_results": {"notes": ["Spin–orbit coupling doesn't change the gap in r²SCAN on this structure, and so is taken not to change HSE06's."]}, "run_times": {"this_property": ["HSE06 single point with band energies (44 atoms, 36 k-points, bands at 4 k-points): 64 s on 32 vCPUs (AMD EPYC).", "r²SCAN single point, 2 runs (44 atoms): 9 s (24 k-points) and 12 s (80 k-points) on 16 vCPUs (AMD EPYC).", "r²SCAN single point with band energies, 2 runs (44 atoms, 48 k-points): 10 s (bands at 17 k-points) and 26 s (bands at 99 k-points) on 16 vCPUs (AMD EPYC).", "r²SCAN+SOC single point with band energies (44 atoms, 36 k-points, with a search for the band edges over many further k-points): 25 s on 16 vCPUs (AMD EPYC).", "Together these used 56 vCPU-minutes.", "Of these, the runs added for a study of the band edges with spin–orbit coupling (methods run: r²SCAN, r²SCAN+SOC) used 22 vCPU-minutes.", "A calculation may also rest on runs that weren't added for it."]}}